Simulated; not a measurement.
{"material": "ZrIrSn", "space_group": "P-62c (190)", "method": "Plane-wave PAW DFT in our DFT code, on a perfect, fully ordered crystal, which may really be disordered, or stable only at another pressure or temperature. The main method, r²SCAN, relaxed it at 0 K within its space group, and searched its primitive cell for a lower electronic or magnetic state. Its Fermi surface is in r²SCAN, PBEsol, LAK (the meta-GGA of Lebeda, Aschebrock and Kümmel), HSE06 and r²SCAN with spin–orbit coupling, all from that structure and any moments, with no further search. Spin–orbit coupling is left out unless it's named. The interpolated bands were cut into sheets at a row of energies, for a thermal mean at 295 K, and Chambers's formula was summed over the electrons' semiclassical orbits on them, without magnetic breakdown. Except in any section on phonons, the scattering isn't calculated. Every state is assumed to have either the same mean free path λ or the same relaxation time, whose size then cancels from the weak-field Hall coefficient.", "definitions": "The Hall tensor R is that of E = (R B) × J, and is negative for electrons. Its mean is a third of its trace. The Hall density is 1/|eR|, from that mean, and counts the carriers only for a single round pocket. ρλ is the resistivity times an equal path, and its mean is that of the mean conductivity. The Hall mobility is the size of the mean R over the mean resistivity, so in an anisotropic metal it mixes directions. It's left out where the anisotropy is extreme, or puts it above the mobility for every choice of axes. The ballistic conductance is per area of the named plane. x lies along a, y in the plane of a and b, and z at right angles to both.", "tests": "Our tests, as shares of a Hall tensor's largest component (or of 0.5e-10 m³/C, if that is more), for assumed scattering: in the main method, finer meshes and sheets moved about 4,000 metals' tensors at 0 K by a median 0.3%, about one in 100 by over 10%, and the worst by 56%. Our own sum over the triangles stands in for the orbits where the usual sheets failed, where ρλ differs over tenfold between directions, or where the tensors at 0 and 295 K lie very far apart. In PBEsol, VASP with BoltzTraP2 repeated 131 cells of up to 8 atoms within a median 2.5% for equal paths and 5% for equal times, though a tenth were over about 20% off, and the worst 73%. The finer settings moved the mean transverse magnetoresistance at 100 T nm by a median 0.3% of itself and up to 20%, where it's over 0.001%. HSE06's k-mesh is twice as coarse as the others', and neither it nor the phonons' meshes were tested.", "lab_check": "Our Hall coefficients missed their lab check, which was fixed beforehand for equal paths. In 15 nonmagnetic compounds at room temperature, two of them silicides and none an aluminide, the main method's differed from the measured ones by a median 59%, with one sign wrong, and 5 of 14 elements' signs were wrong too. For equal times the compounds' differed by 57%, with no sign wrong. With the phonons' own scattering they differed by 39%, with no sign wrong, in the 14 that gave a value. Most of the measurements are of films or were read off figures, and three doubtful ones were left out. Other studies of three of our worst misses, which we looked for only afterwards, differ from those used by up to tenfold and lie nearer to ours, so these figures may overstate our errors up to twofold.", "doubts": ["Some of these results are doubtful; see the notes after them."], "with_the_phonons'_scattering": "Its phonons weren't calculated, so its stability is unchecked too.", "Hall_coefficient_at_295_K_for_assumed_scattering_1e-10_m3_C": {"r²SCAN": {"equal_mean_free_paths": {"field along a": -9.94, "field along c": -18.1, "mean": -12.7}, "equal_relaxation_times": {"field along a": -0.027, "field along c": -4.47, "mean": -1.51}}, "PBEsol": {"equal_mean_free_paths": {"field along a": -9.62, "field along c": -13.6, "mean": -10.9}, "equal_relaxation_times": {"field along a": -0.455, "field along c": -3.81, "mean": -1.57}}, "LAK": {"equal_mean_free_paths": {"field along a": -9.94, "field along c": -22.4, "mean": -14.1}, "equal_relaxation_times": {"field along a": 0.303, "field along c": -6.91, "mean": -2.1}}, "HSE06": {"equal_mean_free_paths": {"field along a": -9.56, "field along c": -27.1, "mean": -15.4}, "equal_relaxation_times": {"field along a": -1.75, "field along c": -11.6, "mean": -5.02}}, "r²SCAN with spin–orbit coupling": {"equal_mean_free_paths": {"field along a": -6.5, "field along c": -10.3, "mean": -7.77}, "equal_relaxation_times": {"field along a": -2.01, "field along c": 1.5, "mean": -0.84}}}, "its_mean_for_equal_paths": {"sign": "All 5 methods with a value have it negative, though they share that assumption.", "range_across_methods_1e-10_m3_C": 7.63, "as_percent_of_their_mean_size": 63.0}, "from_that_mean": {"r²SCAN": {"sign": "as of electrons", "Hall_density_1e22_per_cm3": 0.493, "Hall_density_per_atom": 0.0948, "Hall_mobility_for_each_nm_of_path_cm2_V_s": 3.35}, "PBEsol": {"sign": "as of electrons", "Hall_density_1e22_per_cm3": 0.571, "Hall_density_per_atom": 0.11, "Hall_mobility_for_each_nm_of_path_cm2_V_s": 3.0}, "LAK": {"sign": "as of electrons", "Hall_density_1e22_per_cm3": 0.443, "Hall_density_per_atom": 0.0851, "Hall_mobility_for_each_nm_of_path_cm2_V_s": 3.6}, "HSE06": {"sign": "as of electrons", "Hall_density_1e22_per_cm3": 0.405, "Hall_density_per_atom": 0.0779, "Hall_mobility_for_each_nm_of_path_cm2_V_s": 3.85}, "r²SCAN with spin–orbit coupling": {"sign": "as of electrons", "Hall_density_1e22_per_cm3": 0.804, "Hall_density_per_atom": 0.154, "Hall_mobility_for_each_nm_of_path_cm2_V_s": 1.67}}, "by_band_in_r²SCAN_for_equal_paths": {"about": "The bands near the Fermi level, upwards in energy, but for those with next to no part. Two that a screw axis sticks together on a face of the zone count as one.", "bands": [{"percent_of_the_conductivity": 0.0, "part_of_the_mean_Hall_coefficient_1e-10_m3_C": 0.062}, {"percent_of_the_conductivity": 41.0, "part_of_the_mean_Hall_coefficient_1e-10_m3_C": 3.79}, {"percent_of_the_conductivity": 58.9, "part_of_the_mean_Hall_coefficient_1e-10_m3_C": -16.5}]}, "magnetoresistance": {"about": "The rise of the resistivity in a field, in % and to no finer than 0.001, for equal paths. It depends only on the field times the path. A mean is over fields and currents along x, y and z. These values have no lab check.", "transverse_mean": {"r²SCAN": {"100 T nm": 1.3, "1000 T nm": 54.0}, "PBEsol": {"100 T nm": 1.3, "1000 T nm": 53.0}, "LAK": {"100 T nm": 1.3, "1000 T nm": 55.0}, "HSE06": {"100 T nm": 1.4, "1000 T nm": 54.0}, "r²SCAN with spin–orbit coupling": {"100 T nm": 1.7, "1000 T nm": 73.0}}, "longitudinal_mean": {"r²SCAN": {"100 T nm": 0.54, "1000 T nm": 19.0}, "PBEsol": {"100 T nm": 0.57, "1000 T nm": 21.0}, "LAK": {"100 T nm": 0.5, "1000 T nm": 16.0}, "HSE06": {"100 T nm": 0.49, "1000 T nm": 16.0}, "r²SCAN with spin–orbit coupling": {"100 T nm": 0.57, "1000 T nm": 16.0}}, "in_r²SCAN_at_100_T_nm": {"field along x": {"current along x": 0.79, "current along y": 1.8, "current along z": 1.5}, "field along y": {"current along x": 1.8, "current along y": 0.79, "current along z": 1.5}, "field along z": {"current along x": 0.76, "current along y": 0.76, "current along z": 0.04}}}, "Fermi_surface": {"r²SCAN": {"rho_lambda_1e-16_ohm_m2": {"along a": 80.3, "along c": 18.3, "mean": 37.7}, "mean_speed_1e5_m_s": 2.46, "ballistic_conductance_1e15_S_m2": {"(0001)": 0.32, "(10-10)": 0.127, "(11-20)": 0.128, "(10-11)": 0.221}}, "PBEsol": {"rho_lambda_1e-16_ohm_m2": {"along a": 84.1, "along c": 17.1, "mean": 36.4}, "mean_speed_1e5_m_s": 2.33, "ballistic_conductance_1e15_S_m2": {"(0001)": 0.339, "(10-10)": 0.124, "(11-20)": 0.126, "(10-11)": 0.232}}, "LAK": {"rho_lambda_1e-16_ohm_m2": {"along a": 78.8, "along c": 19.5, "mean": 39.1}, "mean_speed_1e5_m_s": 2.45, "ballistic_conductance_1e15_S_m2": {"(0001)": 0.304, "(10-10)": 0.127, "(11-20)": 0.128, "(10-11)": 0.211}}, "HSE06": {"rho_lambda_1e-16_ohm_m2": {"along a": 78.9, "along c": 20.1, "mean": 40.0}, "mean_speed_1e5_m_s": 2.8, "ballistic_conductance_1e15_S_m2": {"(0001)": 0.295, "(10-10)": 0.125, "(11-20)": 0.126, "(10-11)": 0.207}}, "r²SCAN with spin–orbit coupling": {"rho_lambda_1e-16_ohm_m2": {"along a": 84.2, "along c": 24.5, "mean": 46.5}, "mean_speed_1e5_m_s": 2.35, "ballistic_conductance_1e15_S_m2": {"(0001)": 0.244, "(10-10)": 0.11, "(11-20)": 0.112, "(10-11)": 0.177}}}, "at_0_K": {"Hall_coefficient_1e-10_m3_C": {"r²SCAN": {"equal_mean_free_paths": {"field along a": -9.44, "field along c": -27.7, "mean": -15.5}, "equal_relaxation_times": {"field along a": 0.093, "field along c": -7.39, "mean": -2.4}}, "r²SCAN with spin–orbit coupling": {"equal_mean_free_paths": {"field along a": -4.25, "field along c": -18.9, "mean": -9.14}, "equal_relaxation_times": {"field along a": -1.6, "field along c": -3.23, "mean": -2.14}}}, "largest_change_of_a_component_with_finer_meshes_and_sheets_in_r²SCAN": {"equal_mean_free_paths": {"1e-10_m3_C": 0.11, "percent_of_the_largest_component": 0.4}, "equal_relaxation_times": {"1e-10_m3_C": 0.055, "percent_of_the_largest_component": 0.8}}}, "copper_calculated_likewise": {"Hall_coefficient_at_295_K_1e-10_m3_C": {"with_the_phonons'_scattering": {"r²SCAN": -0.399, "PBEsol": -0.389, "RPBE": -0.477}, "equal_mean_free_paths": {"r²SCAN": -0.357, "PBEsol": -0.358, "LAK": -0.35, "HSE06": -0.375}, "equal_relaxation_times": {"r²SCAN": -0.452, "PBEsol": -0.453, "LAK": -0.444, "HSE06": -0.472}}, "transverse_magnetoresistance_at_100_T_nm_percent": {"r²SCAN": 0.027, "PBEsol": 0.027, "LAK": 0.027, "HSE06": 0.028}}, "structure_in_r²SCAN": {"conventional_cell": {"lengths_A": [7.3427, 7.3427, 7.4082], "angles_deg": [90.0, 90.0, 120.0]}, "primitive_vectors_A": [[7.3427, 0.0, 0.0], [-3.6713, 6.3589, 0.0], [0.0, 0.0, 7.4082]], "fractional_sites": [["Zr", 0.0188, 0.4046, 0.25], ["Zr", 0.5954, 0.6141, 0.25], ["Zr", 0.3859, 0.9812, 0.25], ["Zr", 0.4046, 0.0188, 0.75], ["Zr", 0.6141, 0.5954, 0.75], ["Zr", 0.9812, 0.3859, 0.75], ["Ir", 0.0, 0.0, 0.25], ["Ir", 0.0, 0.0, 0.75], ["Ir", 0.3333, 0.6667, 0.5393], ["Ir", 0.3333, 0.6667, 0.9607], ["Ir", 0.6667, 0.3333, 0.4607], ["Ir", 0.6667, 0.3333, 0.0393], ["Sn", 0.7297, 0.0, 0.0], ["Sn", 0.0, 0.7297, 0.0], ["Sn", 0.2703, 0.2703, 0.0], ["Sn", 0.7297, 0.0, 0.5], ["Sn", 0.0, 0.7297, 0.5], ["Sn", 0.2703, 0.2703, 0.5]]}, "notes_on_the_results": {"doubts": ["In HSE06 the program warned of a possible lower state, with a gap or unpaired spins, though true metals can get that warning too. None was searched for.", "In r²SCAN its ρλ differs 4.4-fold between directions, so a polycrystal's Hall coefficient can lie far from this mean."]}, "run_times": ["r²SCAN relaxation of the crystal, with a search for lower electronic states, in our DFT code (18 atoms): 307 s on 32 vCPUs (Intel Xeon).", "r²SCAN Fermi sheets at 295 K, with their orbits in a magnetic field, in our DFT code (18 atoms): 97 s on 16 vCPUs (AMD EPYC).", "r²SCAN Fermi sheets at 0 K, with their orbits in a magnetic field, in our DFT code, 2 runs (18 atoms): 96 to 167 s each on 16 vCPUs (Intel Xeon).", "PBEsol Fermi sheets at 295 K, with their orbits in a magnetic field, in our DFT code (18 atoms): 94 s on 16 vCPUs (Intel Xeon).", "LAK Fermi sheets at 295 K, with their orbits in a magnetic field, in our DFT code (18 atoms): 52 s on 16 vCPUs (AMD EPYC).", "HSE06 Fermi sheets at 295 K, with their orbits in a magnetic field, in our DFT code (18 atoms): 508 s on 16 vCPUs (Intel Xeon).", "r²SCAN with spin–orbit coupling Fermi sheets at 295 K, with their orbits in a magnetic field, in our DFT code (18 atoms): 352 s on 16 vCPUs (AMD EPYC).", "r²SCAN with spin–orbit coupling Fermi sheets at 0 K, with their orbits in a magnetic field, in our DFT code (18 atoms): 336 s on 16 vCPUs (AMD EPYC 9755)."]}